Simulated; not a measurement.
{"formula": "ZnH2Se2O8", "space_group": "P2_1/c", "property": "phonon spectrum", "method": {"name": "harmonic phonons by finite displacements in r²SCAN", "program": "The DFT code for the forces and phonopy 4.13 for the interpolation, with our own scripts for the force constants and sums", "known_error": "In our tests of r²SCAN on insulators without moments, the highest optical frequency at Γ, without any longitudinal shift, was typically 1.3% from the measured one (91 crystals) and the entropy at 298 K 1.2% (62), with nine in ten within about 6 and 4%, but one soft polar mode was 30% too low."}, "notes": ["The force constants are from frozen waves at 8 distinct wavevectors, on a superlattice that is at least 10 Å across.", "The LO–TO splitting is from Born charges and ε∞ found by perturbation theory with r²SCAN.", "The optical frequencies at Γ are without the shift of the longitudinal modes.", "The sums over the modes are given whether or not the crystal survives to each temperature, and leave out anharmonicity and thermal expansion.", "An instability between the calculated wavevectors could be missed, as could a weak one to a uniform strain.", "The Debye temperature is that of a Debye spectrum with the same mean frequency, and can lie far from the usual one, which rests on the sound waves.", "The dispersion's lines are in the reciprocal axes of the conventional cell, and run from Γ up to the wave that doubles the primitive cell. A point with * is interpolated, which is least sure for the lowest branches, and can make a real mode imaginary. At ζ = 0 the longitudinal modes have their shift for that direction.", "Wavevectors q are in the reciprocal axes of the conventional cell.", "The remaining notes are on the crystal's structure and ground state.", "The gap in r²SCAN is typically 20 to 30% too narrow, by our tests."], "structure": {"cell": {"a": 5.053, "b": 8.673, "c": 8.266, "beta": 118.89}, "sites": [["Zn", "2a", 0, 0, 0], ["H", "4e", 0.4277, 0.0092, 0.6429], ["Se", "4e", 0.3305, 0.6833, 0.2852], ["O", "4e", 0.0388, 0.6347, 0.3068], ["O", "4e", 0.3086, 0.5883, 0.0965], ["O", "4e", 0.3138, 0.6353, 0.7253], ["O", "4e", 0.3474, 0.1442, 0.0333]], "relaxed_in": "r²SCAN", "starting_structure": "a measured one from the Crystallography Open Database"}, "values": {"has_imaginary_modes": false, "highest_frequency_cm-1": 3160, "optical_frequencies_at_gamma_cm-1": [47, 52, 80, 80, 93, 102, 105, 107, 115, 119, 122, 122, 137, 148, 152, 156, 166, 173, 186, 188, 202, 209, 212, 216, 239, 261, 273, 287, 298, 310, 314, 320, 340, 354, 357, 369, 378, 380, 384, 387, 395, 396, 397, 438, 442, 448, 461, 644, 651, 662, 674, 716, 721, 722, 737, 852, 857, 875, 880, 881, 883, 889, 895, 899, 909, 913, 948, 1268, 1287, 1294, 1312, 3058, 3061, 3107, 3141], "highest_longitudinal_frequency_at_gamma_cm-1": 3160, "frequencies_at_zone_boundary_cm-1": {"q = (0, 1/2, 0)": [39, 39, 42, 42, 80, 80, 96, 96, 99, 99, 109, 109, 121, 121, 129, 129, 150, 150, 153, 153, 188, 188, 194, 194, 208, 208, 234, 234, 260, 260, 298, 298, 307, 307, 341, 341, 354, 354, 373, 373, 383, 383, 393, 393, 404, 404, 440, 440, 457, 457, 653, 653, 664, 664, 719, 719, 735, 735, 865, 865, 878, 878, 883, 883, 892, 892, 911, 911, 948, 948, 1278, 1278, 1305, 1305, 3085, 3085, 3141, 3141], "q = (0, 0, 1/2)": [43, 43, 51, 51, 68, 68, 72, 72, 97, 97, 110, 110, 118, 118, 138, 138, 144, 144, 157, 157, 181, 181, 202, 202, 213, 213, 229, 229, 271, 271, 292, 292, 318, 318, 323, 323, 358, 358, 371, 371, 382, 382, 390, 390, 397, 397, 451, 451, 459, 459, 646, 646, 670, 670, 721, 721, 735, 735, 855, 855, 875, 875, 887, 887, 897, 897, 911, 911, 930, 930, 1280, 1280, 1308, 1308, 3059, 3059, 3122, 3122], "q = (1/2, 0, 0)": [44, 58, 73, 75, 77, 86, 92, 102, 105, 108, 110, 111, 116, 128, 129, 146, 146, 154, 160, 162, 169, 170, 187, 191, 197, 220, 228, 234, 253, 275, 299, 300, 303, 314, 321, 340, 348, 361, 371, 371, 381, 383, 389, 396, 398, 406, 439, 450, 451, 463, 644, 652, 669, 673, 715, 722, 733, 740, 852, 857, 862, 878, 878, 879, 886, 899, 919, 930, 958, 964, 1267, 1289, 1295, 1312, 3055, 3064, 3110, 3133], "q = (0, 1/2, 1/2)": [47, 47, 55, 55, 68, 68, 88, 88, 96, 96, 117, 117, 124, 124, 139, 139, 148, 148, 154, 154, 178, 178, 182, 182, 211, 211, 234, 234, 252, 252, 301, 301, 308, 308, 336, 336, 360, 360, 376, 376, 379, 379, 389, 389, 400, 400, 442, 442, 464, 464, 652, 652, 665, 665, 721, 721, 734, 734, 868, 868, 871, 871, 889, 889, 895, 895, 912, 912, 930, 930, 1286, 1286, 1303, 1303, 3096, 3096, 3104, 3104], "q = (1/2, 1/2, 1/2)": [48, 48, 75, 75, 76, 76, 90, 90, 96, 96, 121, 121, 128, 128, 142, 142, 142, 142, 160, 160, 187, 187, 188, 188, 217, 217, 222, 222, 250, 250, 294, 294, 301, 301, 352, 352, 353, 353, 366, 366, 384, 384, 398, 398, 399, 399, 446, 446, 453, 453, 662, 662, 665, 665, 726, 726, 728, 728, 854, 854, 866, 866, 880, 880, 892, 892, 924, 924, 965, 965, 1278, 1278, 1303, 1303, 3086, 3086, 3101, 3101], "q = (1/2, 1/2, 0)": [52, 52, 61, 61, 77, 77, 92, 92, 105, 105, 114, 114, 124, 124, 144, 144, 150, 150, 161, 161, 176, 176, 199, 199, 210, 210, 222, 222, 247, 247, 293, 293, 303, 303, 344, 344, 359, 359, 373, 373, 380, 380, 394, 394, 400, 400, 450, 450, 452, 452, 657, 657, 666, 666, 721, 721, 733, 733, 855, 855, 865, 865, 883, 883, 889, 889, 926, 926, 961, 961, 1278, 1278, 1304, 1304, 3084, 3084, 3102, 3102], "q = (1/2, 0, 1/2)": [69, 69, 77, 77, 85, 85, 91, 91, 99, 99, 115, 115, 127, 127, 139, 139, 147, 147, 158, 158, 178, 178, 188, 188, 199, 199, 226, 226, 266, 266, 302, 302, 309, 309, 329, 329, 355, 355, 375, 375, 382, 382, 394, 394, 401, 401, 445, 445, 455, 455, 649, 649, 673, 673, 726, 726, 730, 730, 856, 856, 872, 872, 878, 878, 890, 890, 922, 922, 967, 967, 1274, 1274, 1306, 1306, 3059, 3059, 3123, 3123]}, "dispersion_cm-1": {"(ζ, 0, 0)": {"ζ = 0": [0, 0, 0, 47, 52, 80, 80, 96, 102, 105, 107, 115, 122, 122, 123, 137, 148, 152, 165, 166, 173, 186, 202, 204, 209, 215, 216, 239, 261, 279, 287, 298, 310, 314, 320, 340, 354, 357, 373, 378, 380, 384, 387, 396, 397, 404, 438, 448, 453, 461, 644, 651, 674, 680, 716, 721, 722, 737, 852, 857, 875, 880, 881, 888, 889, 895, 899, 913, 948, 964, 1268, 1293, 1294, 1312, 3058, 3061, 3107, 3158], "ζ = 1/4*": [35, 48, 61, 62, 68, 76, 91, 91, 98, 101, 111, 114, 123, 127, 133, 139, 143, 145, 151, 162, 172, 187, 197, 198, 216, 217, 221, 225, 267, 269, 290, 302, 309, 314, 320, 338, 350, 356, 372, 374, 382, 386, 387, 394, 397, 402, 441, 448, 458, 459, 643, 651, 671, 676, 715, 723, 729, 738, 854, 855, 869, 878, 880, 886, 894, 896, 909, 915, 952, 964, 1267, 1290, 1296, 1312, 3057, 3063, 3108, 3144], "ζ = 1/2": [44, 58, 73, 75, 77, 86, 92, 102, 105, 108, 110, 111, 116, 128, 129, 146, 146, 154, 160, 162, 169, 170, 187, 191, 197, 220, 228, 234, 253, 275, 299, 300, 303, 314, 321, 340, 348, 361, 371, 371, 381, 383, 389, 396, 398, 406, 439, 450, 451, 463, 644, 652, 669, 673, 715, 722, 733, 740, 852, 857, 862, 878, 878, 879, 886, 899, 919, 930, 958, 964, 1267, 1289, 1295, 1312, 3055, 3064, 3110, 3133]}, "(0, ζ, 0)": {"ζ = 0": [0, 0, 0, 47, 52, 80, 80, 93, 103, 107, 111, 115, 119, 122, 124, 137, 148, 156, 156, 166, 184, 186, 189, 202, 211, 212, 216, 254, 261, 273, 287, 300, 310, 314, 320, 340, 357, 358, 369, 380, 384, 387, 388, 395, 397, 408, 438, 442, 448, 466, 645, 651, 662, 674, 716, 721, 732, 737, 852, 875, 878, 880, 881, 883, 889, 899, 909, 913, 947, 948, 1269, 1287, 1294, 1312, 3058, 3107, 3139, 3141], "ζ = 1/4*": [21, 25, 47, 49, 53, 79, 86, 95, 95, 108, 110, 114, 120, 123, 130, 133, 144, 152, 153, 165, 183, 187, 197, 199, 205, 210, 220, 253, 255, 268, 291, 302, 304, 314, 325, 347, 353, 357, 370, 378, 383, 383, 392, 393, 401, 407, 439, 441, 451, 463, 647, 655, 660, 672, 717, 721, 733, 737, 856, 872, 878, 879, 882, 883, 889, 897, 910, 912, 948, 948, 1272, 1284, 1298, 1310, 3066, 3101, 3140, 3141], "ζ = 1/2": [39, 39, 42, 42, 80, 80, 96, 96, 99, 99, 109, 109, 121, 121, 129, 129, 150, 150, 153, 153, 188, 188, 194, 194, 208, 208, 234, 234, 260, 260, 298, 298, 307, 307, 341, 341, 354, 354, 373, 373, 383, 383, 393, 393, 404, 404, 440, 440, 457, 457, 653, 653, 664, 664, 719, 719, 735, 735, 865, 865, 878, 878, 883, 883, 892, 892, 911, 911, 948, 948, 1278, 1278, 1305, 1305, 3085, 3085, 3141, 3141]}, "(0, 0, ζ)": {"ζ = 0": [0, 0, 0, 47, 52, 80, 80, 93, 102, 105, 107, 115, 122, 122, 123, 137, 148, 152, 157, 166, 173, 186, 192, 202, 209, 216, 219, 239, 261, 283, 287, 298, 314, 319, 320, 340, 354, 357, 370, 378, 380, 384, 387, 395, 396, 397, 438, 448, 461, 466, 644, 651, 662, 674, 721, 722, 732, 737, 852, 857, 875, 880, 881, 889, 895, 899, 909, 913, 915, 948, 1268, 1294, 1301, 1312, 3058, 3061, 3107, 3141], "ζ = 1/4*": [23, 26, 37, 53, 56, 70, 77, 91, 98, 101, 109, 111, 116, 123, 129, 143, 147, 147, 152, 162, 177, 186, 198, 202, 212, 213, 223, 236, 264, 278, 291, 295, 317, 318, 319, 332, 355, 358, 370, 376, 382, 383, 388, 393, 396, 398, 443, 450, 459, 464, 644, 648, 665, 673, 721, 722, 733, 737, 853, 856, 874, 878, 884, 889, 896, 898, 910, 913, 919, 942, 1272, 1289, 1304, 1311, 3058, 3061, 3111, 3135], "ζ = 1/2": [43, 43, 51, 51, 68, 68, 72, 72, 97, 97, 110, 110, 118, 118, 138, 138, 144, 144, 157, 157, 181, 181, 202, 202, 213, 213, 229, 229, 271, 271, 292, 292, 318, 318, 323, 323, 358, 358, 371, 371, 382, 382, 390, 390, 397, 397, 451, 451, 459, 459, 646, 646, 670, 670, 721, 721, 735, 735, 855, 855, 875, 875, 887, 887, 897, 897, 911, 911, 930, 930, 1280, 1280, 1308, 1308, 3059, 3059, 3122, 3122]}}, "density_of_states": {"bin_width_cm-1": 200, "percent_of_modes": [30, 27, 7, 10, 15, 0, 5, 0, 0, 0, 0, 0, 0, 0, 0, 5]}, "mean_frequency_cm-1": 584, "mean_frequency_by_element_cm-1": {"Zn": 162, "H": 1595, "Se": 331, "O": 448}, "debye_temperature_of_the_mean_frequency_K": 1121, "widest_gap_cm-1": 1743, "branch_groups": [{"branches": 46, "range_cm-1": [0, 414], "kinetic_energy_percent": {"O": 66, "Se": 19, "Zn": 13}}, {"branches": 4, "range_cm-1": [438, 466], "kinetic_energy_percent": {"O": 83, "Se": 13}}, {"branches": 4, "range_cm-1": [643, 681], "kinetic_energy_percent": {"H": 91}}, {"branches": 4, "range_cm-1": [714, 740], "kinetic_energy_percent": {"O": 81, "Se": 16}}, {"branches": 12, "range_cm-1": [852, 972], "kinetic_energy_percent": {"O": 83, "Se": 16}}, {"branches": 4, "range_cm-1": [1267, 1312], "kinetic_energy_percent": {"H": 92}}, {"branches": 4, "range_cm-1": [3055, 3160], "kinetic_energy_percent": {"H": 94}}], "zero_point_energy_meV_per_atom": 108.7, "vibrational_free_energy_meV_per_atom": {"50 K": 108, "100 K": 106, "200 K": 97, "298 K": 80, "600 K": 0, "1000 K": -157}, "vibrational_entropy_J_per_K_mol_atoms": {"50 K": 1.9, "100 K": 5.7, "200 K": 12.9, "298 K": 18.7, "600 K": 31.8, "1000 K": 43.0}, "isochoric_heat_capacity_J_per_K_mol_atoms": {"50 K": 3.6, "100 K": 7.7, "200 K": 13.0, "298 K": 16.2, "600 K": 20.8, "1000 K": 22.8}, "isochoric_specific_heat_at_298_K_J_per_g_K": 0.597, "mean_on_site_force_constant_N_per_m": {"Zn": 129, "H": 217, "Se": 946, "O": 306}, "rms_displacement_along_one_axis_at_298_K_Å": {"Zn": 0.111, "H": 0.185, "Se": 0.103, "O": 0.136}, "rms_displacement_along_one_axis_at_0_K_Å": {"Zn": 0.046, "H": 0.137, "Se": 0.04, "O": 0.067}, "rms_displacement_by_axis_at_298_K_Å": {"Zn": {"a": 0.102, "b": 0.106, "c": 0.12}, "H": {"a": 0.208, "b": 0.155, "c": 0.186}, "Se": {"a": 0.099, "b": 0.094, "c": 0.11}, "O": {"a": 0.138, "b": 0.135, "c": 0.14}}}, "ground_state": {"method": "r²SCAN", "program": "dft", "energy_above_hull_meV_per_atom": 15, "magnetic_order": "none"}, "notes_on_the_results": {"notes": ["The zone's boundary is listed only where a wave doubles the cell. The softest mode there has 45% of its kinetic energy on Se, 41% on O and 12% on Zn, and moves the atoms mostly along c."]}, "run_times": {"this_property": ["r²SCAN single point, 43 runs (26 atoms, 32 k-points): 18 to 25 s each on 4 vCPUs (AMD EPYC), summing to 16 min.", "r²SCAN single point, 143 runs (52 atoms, 16 k-points): 12 to 25 s each on 16 vCPUs (AMD EPYC), summing to 37 min.", "r²SCAN DFPT permittivity and Born charges with their ground state (26 atoms, 36 k-points, further k-points of its own for the field's response): 20 s on 16 vCPUs (AMD EPYC).", "phonopy, phonon spectrum and thermal properties from given force constants (26 atoms): 8 s on 4 vCPUs (AMD EPYC).", "phonopy, phonon density of states from given force constants (26 atoms): 4 s on 4 vCPUs (AMD EPYC).", "phonopy, phonon dispersion from given force constants (26 atoms): 2 s on 4 vCPUs (AMD EPYC).", "Together these used 11 vCPU-hours."]}}